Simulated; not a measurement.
{"formula": "Rb3CePu2S6", "space_group": "C2/m", "property": "orbital make-up of the electronic states", "method": {"name": "r²SCAN+rVV10, with Löwdin's projections of the states", "program": "our DFT code", "known_error": "In our tests on 61 crystals, our DFT code and VASP agreed within 0.05 eV on a centre and 1 point on a share nine times in ten, but another choice of orbitals often changes a share by 10 to 60% of itself, and typically moves a centre by 0.1 eV, or by 0.3 for an early metal's d and 0.7 for a metal's p."}, "notes": ["Our DFT code projects the states on free atoms' orbitals, made orthogonal by Löwdin's method, and our own script averages over energy, so counts and shares are approximate.", "A shell's centre is the mean energy of the middle 80% of its filled states, over all its element's atoms, and its marks are the means around their 10% and 90% points. Its count includes its share of the bonds, so a formally empty shell has one too.", "Energies are from the valence-band top, and states are counted down to −12 eV, or −17 for Rb 4p, Ce 5d, Pu 6d and S 3p. A shell may have gaps between its marks, so its centre is a mean and needn't be a level. Weight in a distant band can pull a mark far out, and the centre too.", "In reality the 5f states of Pu are much changed by spin–orbit coupling and by correlation, which are left out, so their figures are only a rough guide.", "The shares of the highest filled and the lowest empty state are means over any states that are degenerate with them. Those within 0.3 eV can differ, since a flatter band nearby can outweigh that state.", "The rest of the states lies in shells that aren't named, such as most elements' outer s, or in no orbital, as between the atoms. Most metals' empty p shells aren't projected on, so their neighbours' counts and shares take in part of that weight.", "The d shells of Ce and Pu are wide enough to take in part of the neighbours' states, so their weight in the filled states can be too high.", "These states are calculated without spin–orbit coupling, which would split Ce 4f and Rb 4p.", "The remaining notes are on the crystal's structure and ground state.", "r²SCAN leaves the 4f electron of trivalent Ce at the Fermi level, which can make an insulator a metal. A partly filled 4f shell has several states in r²SCAN, and a calculation can end in one that is up to 0.1 eV per atom above the lowest.", "A partly filled 5f shell has several states in r²SCAN, and a calculation can end in one that is up to 0.1 eV per atom above the lowest, with another gap and another ranking of the magnetic orders.", "r²SCAN puts the filled 5f levels of plutonium too high and the empty ones too low, so the real gap may be much wider than r²SCAN's.", "r²SCAN+rVV10 can choose the wrong magnetic order, or give one to a crystal that really has none."], "caution": "The crystal's structure or ground state is in some doubt; see the notes after the results.", "structure": {"cell": {"a": 7.228, "b": 12.624, "c": 7.953, "beta": 107.79}, "sites": [["Rb", "2a", 0, 0, 0], ["Rb", "4g", 0, 0.3342, 0], ["Ce", "2d", 0, 0.5, 0.5], ["Pu", "4h", 0, 0.1667, 0.5], ["S", "4i", 0.2267, 0, 0.6964], ["S", "8j", 0.2343, 0.3313, 0.6966]], "relaxed_in": "r²SCAN+rVV10", "starting_structure": "a calculated one from the Alexandria database"}, "values": {"filled_shells": {"Rb 4p": {"electrons_per_atom": 6.0, "centre_eV": -11.91, "lower_mark_eV": -12.5, "upper_mark_eV": -11.7}, "Ce 5d": {"electrons_per_atom": 1.7, "centre_eV": null, "lower_mark_eV": null, "upper_mark_eV": -2.6}, "Ce 4f": {"electrons_per_atom": 1.2, "centre_eV": -0.27, "lower_mark_eV": -2.6, "upper_mark_eV": 0.0}, "Pu 6d": {"electrons_per_atom": 2.0, "centre_eV": null, "lower_mark_eV": null, "upper_mark_eV": -2.9}, "Pu 5f": {"electrons_per_atom": 5.3, "centre_eV": -1.14, "lower_mark_eV": -2.6, "upper_mark_eV": -0.6}, "S 3p": {"electrons_per_atom": 4.8, "centre_eV": -3.16, "lower_mark_eV": -4.1, "upper_mark_eV": -2.4}}, "shares_within_0.3_eV_of_the_valence_band_top_percent": {"Ce 4f": 97, "Pu 5f": 2}, "shares_within_0.3_eV_of_the_conduction_band_bottom_percent": {"Pu 5f": 88, "S 3p": 4, "Ce 4f": 3, "Pu 6d": 2, "Ce 5d": 2, "the rest": 2}, "shares_of_the_highest_filled_state_percent": {"Ce 4f": 98, "Pu 5f": 1}, "shares_of_the_lowest_empty_state_percent": {"Pu 5f": 95, "Ce 5d": 3, "Pu 6d": 1, "the rest": 1}, "other_spins_edge_below_the_valence_band_top_eV": 2.17, "other_spins_edge_above_the_conduction_band_bottom_eV": 0.81, "top_and_bottom_have_opposite_spins": false}, "ground_state": {"method": "r²SCAN+rVV10", "program": "our DFT code", "energy_above_hull_meV_per_atom": 0, "magnetic_order": "ferromagnetic", "kind_of_order_is_decided_in_this_method": false}, "notes_on_the_results": {"notes": ["Part of Ce 5d lies far down, among the s bands, which pull its lower mark down to −12.7 eV, and can pull its centre too, which comes out at −4.40 eV, so neither is given as a value.", "Part of Pu 6d lies far down, among the s bands, which pull its lower mark down to −13.0 eV, and can pull its centre too, which comes out at −5.27 eV, so neither is given as a value.", "The highest energy at which Rb 4p holds most of the states is −11.38 eV, and the next band begins 6.55 eV above that.", "The remaining notes are on the crystal's structure and ground state.", "The ground state's moments on plutonium are the spins alone, without the orbital moments that spin–orbit coupling brings. The real moments on plutonium, and their order, may be quite different, or they may vanish.", "The magnetic order is undecided, since the states that were compared may fill their orbitals differently."]}, "run_times": {"this_property": ["Our DFT code, r²SCAN+rVV10 single point with density of states (12 atoms, 100 k-points, 648-point k-mesh for the density of states, spin-polarised): 1.8 min on 16 vCPUs (Intel Xeon)."]}}